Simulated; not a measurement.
{"formula": "Bi2FeTiO6", "space_group": "P2_1/c", "property": "orbital make-up of the electronic states", "method": {"name": "r²SCAN+U (U = 2.5 eV on Fe and 1.4 eV on Ti), with Löwdin's projections of the states", "program": "our DFT code", "known_error": "In our tests on eleven compounds of Cr to Ni, VASP's U, which acts on other orbitals than our DFT code's, gave the d states 1 to 9 points more of the valence edge, in one made the lowest empty state another band's, and moved the d states' centre up by up to 0.4 eV and the anion's p down by up to 0.6 in the five where those were compared, while another choice of orbitals often changes a share by 10 to 60% of itself."}, "notes": ["Our DFT code projects the states on free atoms' orbitals, made orthogonal by Löwdin's method, and our own script averages over energy, so counts and shares are approximate.", "A shell's centre is the mean energy of the middle 80% of its filled states, over all its element's atoms, and its marks are the means around their 10% and 90% points. Its count includes its share of the bonds, so a formally empty shell has one too.", "What a shell has below the lowest energy that is counted, as in the 2s bands of N, O and F, is left out, so its count can be short.", "Energies are from the valence-band top, and states are counted down to −12 eV, or −17 for Bi 6s. A shell may have gaps between its marks, so its centre is a mean and needn't be a level. Weight in a distant band can pull a mark far out, and the centre too.", "The U lowers the filled states of the shell that it acts on and raises the empty ones, so these figures depend on its size.", "The shares of the highest filled and the lowest empty state are means over any states that are degenerate with them. Those within 0.3 eV can differ, since a flatter band nearby can outweigh that state.", "The rest of the states lies in shells that aren't named, such as most elements' outer s, or in no orbital, as between the atoms. Most metals' empty p shells aren't projected on, so their neighbours' counts and shares take in part of that weight.", "These states are calculated without spin–orbit coupling, which would split Bi 6p.", "The remaining notes are on the crystal's structure and ground state.", "In our tests on oxides, the gap in r²SCAN with a U missed measured ones by 0.5 eV on average, and was about as often too wide as too narrow.", "With spin–orbit coupling a gap in r²SCAN+U is usually too narrow, so it needn't be nearer the real one than the gap without.", "r²SCAN+U can choose the wrong magnetic order, or give one to a crystal that really has none."], "caution": "The crystal's structure or ground state is in some doubt; see the notes after the results.", "values": {"filled_shells": {"Bi 6s": {"electrons_per_atom": 1.8, "centre_eV": -9.08, "lower_mark_eV": -10.9, "upper_mark_eV": -1.5}, "Bi 6p": {"electrons_per_atom": 1.3, "centre_eV": -4.9, "lower_mark_eV": -6.2, "upper_mark_eV": -2.7}, "Fe 3d": {"electrons_per_atom": 6.2, "centre_eV": -3.35, "lower_mark_eV": -5.9, "upper_mark_eV": -0.3}, "Ti 3d": {"electrons_per_atom": 1.9, "centre_eV": -4.33, "lower_mark_eV": -6.3, "upper_mark_eV": -1.8}, "O 2p": {"electrons_per_atom": 5.0, "centre_eV": -3.66, "lower_mark_eV": -6.0, "upper_mark_eV": -1.6}}, "shares_within_0.3_eV_of_the_valence_band_top_percent": {"Fe 3d": 84, "O 2p": 13, "Ti 3d": 2, "Bi 6p": 1, "the rest": 1}, "shares_within_0.3_eV_of_the_conduction_band_bottom_percent": {"Ti 3d": 68, "Bi 6p": 17, "O 2p": 7, "Fe 3d": 4, "the rest": 4}, "shares_of_the_highest_filled_state_percent": {"Fe 3d": 78, "O 2p": 17, "Bi 6p": 2, "Ti 3d": 1, "Bi 6s": 1, "the rest": 1}, "shares_of_the_lowest_empty_state_percent": {"Ti 3d": 64, "Bi 6p": 28, "O 2p": 4, "Bi 6s": 1, "the rest": 4}}, "structure": {"cell": {"a": 5.467, "b": 5.851, "c": 9.366, "beta": 124.51}, "sites": [["Bi", "4e", 0.2382, 0.05, 0.7492], ["Fe", "2a", 0, 0, 0], ["Ti", "2d", 0.5, 0, 0.5], ["O", "4e", 0.1523, 0.1741, 0.4541], ["O", "4e", 0.2782, 0.7103, 0.4481], ["O", "4e", 0.361, 0.0338, 0.2535]], "relaxed_in": "r²SCAN+U (U = 2.5 eV on Fe and 1.4 eV on Ti)", "starting_structure": "a calculated one from the Alexandria database"}, "ground_state": {"method": "r²SCAN+U", "program": "our DFT code", "energy_above_hull_meV_per_atom": 49, "magnetic_order": "antiferromagnetic"}, "notes_on_the_results": {"notes": ["The remaining notes are on the crystal's structure and ground state.", "Another structure of this formula, one from the Materials Project in space group P1, lies 10 meV per atom below the crystal.", "The electrons with a U may settle in several states, and this is the lowest that a search found in this cell.", "The ground state's band edges weren't searched for again with spin–orbit coupling, so its gap with that may be too wide."]}, "run_times": {"this_property": ["Our DFT code, r²SCAN+U single point with density of states (40 atoms, 45 k-points, 360-point k-mesh for the density of states, spin-polarised): 11 min on 16 vCPUs (Intel Xeon)."]}}